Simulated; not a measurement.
{"formula": "NaCuIrBr6", "space_group": "P-31c", "property": "relaxed structure and formation energy", "method": {"name": "r²SCAN+rVV10", "program": "dft"}, "notes": ["A learned potential took the relaxation's first steps, and DFT finished it. No distortion of lower symmetry was looked for, except any that an order of spins or orbitals brings, so the crystal may be unstable against one.", "The values with spin–orbit coupling rest on a further run, with no atom moved and the spins started along c. All the others leave it out.", "The hull is built from a list of measured and predicted phases of these elements, in the same method. Most of those were relaxed by a learned potential and then loosely by DFT, which in a few left the potential's cell as it was.", "In our tests the cohesive energies of 22 transition metals missed by 0.4 eV per atom on average, and a compound carries its elements' errors in proportion.", "The states at the Fermi level are averaged over about 0.1 eV.", "The formation energy is relative to bcc Na, fcc Cu, fcc Ir and solid Br₂.", "Our list of phases has no other structure of this formula, so none was compared.", "r²SCAN binds monovalent Cu in halides too weakly against divalent Cu and the metal, by 0.3 to 0.5 eV for each Cu atom in our tests against measurement. So it makes the real CuCl, CuBr and CuI unstable, and halides with less Cu too stable.", "Without a U, r²SCAN+rVV10 can turn an insulating oxide or halide with moments into a metal.", "r²SCAN+rVV10 can give a metal moments that are too large, or that the real one lacks, and can choose the wrong order."], "caution": "Some of these results are doubtful; see the notes after them.", "structure": {"cell": {"a": 6.536, "c": 12.507}, "sites": [["Na", "2b", 0, 0, 0], ["Cu", "2c", "1/3", "2/3", 0.25], ["Ir", "2d", "2/3", "1/3", 0.25], ["Br", "12i", 0.0105, 0.3666, 0.6365]], "relaxed_in": "r²SCAN+rVV10", "before_relaxation": {"source": "a calculated one from the Alexandria database", "space_group": "P-31c", "cell": {"a": 6.675, "c": 12.995}, "sites": [["Na", "2b", 0, 0, 0], ["Cu", "2c", "1/3", "2/3", 0.25], ["Ir", "2d", "2/3", "1/3", 0.25], ["Br", "12i", 0.0131, 0.3709, 0.6404]]}}, "values": {"formation_energy_eV_per_atom": -0.65, "energy_above_hull_meV_per_atom": 62, "cohesive_energy_eV_per_atom": 3.07, "band_gap_eV": 0.0, "states_at_fermi_level_per_eV_per_atom": 0.85, "unenhanced_sommerfeld_coefficient_mJ_per_K2_per_mol_of_atoms": 2.01, "density_g_per_cm3": 5.44, "volume_Å3_per_atom": 25.71, "magnetic_order": "ferromagnetic", "kind_of_order_is_decided_in_this_method": true, "net_moment_μB_per_formula_unit": 1.0, "formation_energy_with_spin_orbit_eV_per_atom": -0.65, "band_gap_with_spin_orbit_eV": 0.0, "states_at_fermi_level_with_spin_orbit_per_eV_per_atom": 0.84, "dimensions_of_bonding": 3, "is_polar": false, "nearest_neighbours_Å": {"Ir–Br": 2.48, "Cu–Br": 2.57, "Na–Br": 2.91}, "neighbours": {"Na": "6 Br at 2.91 Å [NaBr₆ octahedron]", "Cu": "6 Br at 2.57 Å [CuBr₆ octahedron, angles 82 to 94°]", "Ir": "6 Br at 2.48 Å [IrBr₆ octahedron, angles 85 to 94°]", "Br": "1 Ir at 2.48 Å, 1 Cu at 2.57 Å (Ir–Br–Cu 96°) and 1 Na at 2.91 Å"}, "shortest_distances_of_other_pairs_Å": {"Cu–Ir": 3.77}, "lowest_mixture_of_other_formulas": [{"formula": "IrBr3", "space_group": "C2/m", "share_of_atoms": 0.444, "formation_energy_eV_per_atom": -0.386, "structure_is_from": "the Materials Project"}, {"formula": "CuBr2", "space_group": "C2/m", "share_of_atoms": 0.333, "formation_energy_eV_per_atom": -0.422, "structure_is_from": "the Materials Project"}, {"formula": "NaBr", "space_group": "Fm-3m", "share_of_atoms": 0.222, "formation_energy_eV_per_atom": -1.8, "structure_is_from": "the Materials Project"}], "energy_above_that_mixture_meV_per_atom": 62}, "notes_on_the_results": {"notes": ["Through its 6 Br, Na shares corners with 6 Cu and 6 Ir. Through its 6 Br, Cu shares edges with 3 Ir, and corners with 6 Na. Through its 6 Br, Ir shares edges with 3 Cu, and corners with 6 Na.", "The Cu ions lie on a symmetry axis and, by a rough count from the net moment, may have their d level partly filled. Uniform strains that split it led to no clearly lower state, but no run started from a Jahn–Teller distortion that alternates from ion to ion. So r²SCAN+rVV10 could have missed a gap that needs such a distortion, or an order of the orbitals or charges."], "on_the_method": {"known_error": "On compounds with a large volume per atom in our tests, it missed measured formation enthalpies by 0.06 eV per atom and volumes by 1.7% on average. Its competing phases and elements may have used any of our builds. Put on one zero, their energies agreed within 0.13 meV per atom in nine of ten, but about one magnetic run in fifty ended in another state."}}, "run_times": {"relaxation_and_ground_state": ["The learned potential PET-MAD, first guess at the structure, which DFT may not use (18 atoms): 14 s on 4 vCPUs (AMD EPYC).", "r²SCAN+rVV10 single point, 2 runs (18 atoms): 20 s (75 k-points, light settings) and 29 s (32 k-points, spin-polarised) on 4 vCPUs (Intel Xeon).", "r²SCAN+rVV10 single point, 18 runs (spin-polarised): from 7 s (18 atoms, 48 k-points, light settings) to 67 s (36 atoms, 54 k-points, light settings) on 16 vCPUs, summing to 7.2 min.", "r²SCAN+rVV10 relaxation (18 atoms, 108 k-points, spin-polarised, 6 steps): 14 s on 16 vCPUs (AMD EPYC).", "r²SCAN+rVV10 single point with band energies, 3 runs (18 atoms, 256 k-points, spin-polarised): from 30 s (bands at 26 k-points) to 43 s (bands at 72 k-points) on 16 vCPUs (Intel Xeon), summing to 1.9 min.", "r²SCAN+rVV10 single point with density of states (18 atoms, 48 k-points, 384-point k-mesh for the density of states, spin-polarised): 25 s on 16 vCPUs (Intel Xeon).", "r²SCAN+rVV10+SOC single point with density of states (18 atoms, 48 k-points, 384-point k-mesh for the density of states): 72 s on 16 vCPUs (Intel Xeon).", "Together these used 3.0 vCPU-hours."]}}